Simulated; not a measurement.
{"formula": "LiBS2O8", "space_group": "Pc", "property": "band gap under pressure", "method": {"name": "r²SCAN, from cells of slightly less and more volume with the shape and atoms relaxed, at 0 K", "program": "dft", "known_error": "In our tests of r²SCAN on nine mostly stiff crystals without moments, the gap's dE/d ln V was on average 1.0 eV from the measured one and its dE/dP 7 meV per GPa, though a soft crystal's error per GPa can be many times that."}, "notes": ["The remaining notes are on the crystal's structure and ground state.", "The gap in r²SCAN is typically 20 to 30% too narrow, by our tests."], "structure": {"cell": {"a": 7.663, "b": 9.401, "c": 8.484, "beta": 92.72}, "sites": [["Li", "2a", 0, 0.1244, 0], ["Li", "2a", 0.4849, 0.3319, 0.8343], ["B", "2a", 0.4963, 0.1469, 0.3625], ["B", "2a", 0.9812, 0.3981, 0.4844], ["S", "2a", 0.3356, 0.3768, 0.4791], ["S", "2a", 0.4091, 0.0576, 0.0633], ["S", "2a", 0.8484, 0.1612, 0.345], ["S", "2a", 0.8825, 0.3887, 0.787], ["O", "2a", 0.1537, 0.4283, 0.4249], ["O", "2a", 0.2267, 0.0334, 0.0269], ["O", "2a", 0.337, 0.3234, 0.6378], ["O", "2a", 0.3569, 0.2535, 0.3618], ["O", "2a", 0.447, 0.0417, 0.241], ["O", "2a", 0.4553, 0.4888, 0.4472], ["O", "2a", 0.4813, 0.1877, 0.0062], ["O", "2a", 0.5162, 0.0706, 0.5121], ["O", "2a", 0.6611, 0.2197, 0.3347], ["O", "2a", 0.7122, 0.3375, 0.738], ["O", "2a", 0.8501, 0.0149, 0.3923], ["O", "2a", 0.8539, 0.4764, 0.3837], ["O", "2a", 0.9271, 0.1965, 0.2002], ["O", "2a", 0.9371, 0.2459, 0.4815], ["O", "2a", 0.9779, 0.4489, 0.647], ["O", "2a", 0.9967, 0.2917, 0.8718]], "relaxed_in": "r²SCAN", "starting_structure": "a calculated one from the Materials Project"}, "values": {"gap_slope_with_pressure_meV_per_GPa": 42.9, "gap_slope_with_log_volume_eV": -1.34, "least_direct_gap_slope_with_log_volume_eV": -1.49, "hydrostatic_bulk_modulus_GPa": 31.2}, "ground_state": {"method": "r²SCAN", "program": "dft", "energy_above_hull_meV_per_atom": 0, "band_gap_eV": 7.3, "magnetic_order": "none"}, "notes_on_the_results": {"notes": ["With 2% less and more volume (steps of 0.02 in ln V), and the shape and atoms relaxed, the pressure changes by +0.64 and −0.61 GPa, which is a bulk modulus of 31.2 GPa. Each 1% of volume changes a by 0.38%, b by 0.55% and c by 0.06%, and the angles too.", "The r²SCAN gap changes by +26 meV when squeezed and by −28 meV when stretched, so dE/d ln V is −1.34 eV and dE/dP is 42.9 meV per GPa.", "The least direct gap changes by +28 meV when squeezed and by −32 meV when stretched, so its dE/d ln V is −1.49 eV and its dE/dP is 47.8 meV per GPa."]}, "run_times": {"this_property": ["r²SCAN relaxation in a fixed cell, 7 runs (48 atoms, 72 k-points): from 37 s (1 step) to 2.2 min (7 steps) on 16 vCPUs (AMD EPYC), summing to 11 min.", "r²SCAN single point with band energies, 3 runs (48 atoms): from 38 s (3×3×3 k-mesh, bands at 46 k-points) to 41 s (16 k-points, bands at 52 k-points) on 16 vCPUs (AMD EPYC), summing to 1.9 min.", "Together these used 3.5 vCPU-hours."]}}